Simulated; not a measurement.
{"formula": "Hf2Co3Sn2", "space_group": "R3m", "property": "magnetic moments under pressure", "method": {"name": "r²SCAN, from cells of slightly less and more volume with the shape and atoms relaxed, at 0 K", "program": "dft", "known_error": "In our tests of r²SCAN on three strongly magnetic metals, the net moment's fall with pressure was within 12% of the measured one in two of them, but three times too small in YFe₂, and in 29 crystals whose d ln m/d ln V was 1 or more, another meta-GGA found no magnetic order in half, and typically differed by a factor of two in the rest."}, "notes": ["The values leave out spin–orbit coupling.", "The remaining notes are on the crystal's structure and ground state.", "r²SCAN puts the magnetic metals Cr, Fe and Co too low in energy beside many of their compounds, so one that has been made can seem unstable, most of all where that element is among its competing phases.", "r²SCAN can give a metal moments that are too large, or that the real one lacks, and can choose the wrong order."], "caution": "The crystal's structure or ground state is in some doubt; see the notes after the results.", "values": {"log_moment_slope_with_log_volume": 3.55, "hydrostatic_bulk_modulus_GPa": 146}, "structure": {"cell": {"a": 4.348, "c": 21.194}, "sites": [["Hf", "3a", 0, 0, 0], ["Hf", "3a", 0, 0, 0.4928], ["Co", "3a", 0, 0, 0.124], ["Co", "3a", 0, 0, 0.6194], ["Co", "3a", 0, 0, 0.8723], ["Sn", "3a", 0, 0, 0.25], ["Sn", "3a", 0, 0, 0.7444]], "relaxed_in": "r²SCAN", "starting_structure": "a calculated one from the Open Quantum Materials Database"}, "ground_state": {"method": "r²SCAN", "program": "dft", "energy_above_hull_meV_per_atom": 12, "magnetic_order": "antiferromagnetic"}, "notes_on_the_results": {"notes": ["With 2% less and more volume (steps of 0.02 in ln V), and the shape and atoms relaxed, in the same magnetic order, the pressure changes by +3.08 and −2.78 GPa, which is a bulk modulus of 146 GPa. Each 1% of volume changes a by 0.32% and c by 0.35%.", "The integral of the spin density's size, which is 0.47 μB per atom, changes by −6.90% when squeezed and by +7.29% when stretched, so d ln m/d ln V is 3.55.", "The remaining notes are on the crystal's structure and ground state.", "In its magnetic order, a distortion strains the crystal by up to 0.4% and shifts atoms by up to 0.02 Å, which is averaged out in the structure that is given."]}, "run_times": {"this_property": ["r²SCAN relaxation in a fixed cell, 7 runs (14 atoms, 384 k-points, spin-polarised): from 69 s (3 steps) to 2.0 min (4 steps) on 16 vCPUs (AMD EPYC), summing to 12 min."]}}